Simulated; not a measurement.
{"formula": "HgCd2O3", "space_group": "R-3m", "property": "point defect", "of": {"defect": "interstitial H"}, "method": {"name": "HSE06 supercell at one k-point, with the atoms held where r²SCAN left them after a search in PBEsol, and corrected for its size", "program": "VASP 6.6.1, with our DFT code for the band gap and the permittivities, and pydefect 0.10.1 for the correction", "known_error": "Hydrogen's levels were 0.09 eV from measured ones on average in eight semiconductors."}, "notes": ["Charges from +1 to −1 were calculated, in a supercell of 54 atoms whose images lie 10.3 Å apart. There, at one mean-value k-point, away from Γ, VASP relaxed twelve defect structures with PBEsol, and then, with r²SCAN, the best at each charge that the defect held. A relaxation stops, often at its first step in the second functional, once it is predicted to gain under 4 meV more in the first or 8 meV in the second, and that gain is counted. One that runs out of steps may have up to 50 meV left. The size correction (after Kumagai and Oba) uses a static permittivity of 11.8 to 12.6 by axis.", "Only its likeliest places were calculated, so a lower one may have been missed. Only the nearest neighbours are listed, so longer bonds may be left out.", "A shallow level's depth isn't the hybrid's own, since the model takes its mass and permittivity from the study in r²SCAN.", "The remaining notes are on the crystal's structure and ground state.", "The gap of an oxide of Zn, Cd, In or tetravalent Sn in r²SCAN is often half the real one."], "caution": "Some of these results are doubtful; see the notes after them.", "structure": {"cell": {"a": 3.42, "c": 26.827}, "sites": [["Hg", "3a", 0, 0, 0], ["Cd", "6c", 0, 0, 0.2161], ["O", "3b", 0, 0, 0.5], ["O", "6c", 0, 0, 0.0736]], "relaxed_in": "r²SCAN", "starting_structure": "a calculated one from the Alexandria database"}, "values": {"host_band_gap_eV": 1.31, "stable_charges": [1, 0], "transition_levels": [{"charges": "+1/0", "above_valence_band_eV": 1.3, "below_conduction_band_eV": 0.02, "kind": "shallow donor"}]}, "ground_state": {"method": "r²SCAN", "program": "our DFT code", "energy_above_hull_meV_per_atom": 7, "magnetic_order": "none"}, "notes_on_the_results": {"notes": ["VASP then ran HSE06 on two of the defect's structures and on the perfect cell, with the atoms held. Those are the states that were stable in r²SCAN or might become so, and the hybrid hasn't tested any other charge. The valence-band top is the perfect cell's highest level, moved by r²SCAN's step from its k-point to the true top, and the gap of 1.3 eV is HSE06's by our DFT code. These values leave out spin–orbit coupling, which widens the ground state's gap by 0.03 eV.", "As the Fermi level rises through the gap, the defect's charge goes from +1 to 0. (+1/0) is shallow: no deeper state of its electron was found, and a hydrogen-like model with a calculated band mass of 0.2 free-electron masses binds it by roughly 0.019 eV. No negative state was found to be stable in the gap.", "Counting from the valence-band top, the study from r²SCAN's energies, in the same gap, has (+1/0) shallow, about 0.019 eV from the conduction-band bottom by a hydrogen-like model.", "At a charge of +1, it has 1 O at 0.97 Å.", "In HSE06 some of the charge is in a band at a charge of 0, so that state is left out.", "These further numbers aren't settled. A state at a charge of 0 isn't counted, since some of the charge is in a band. If it is counted, then by HSE06's own states, at +1 and 0, (+1/0) lies 0.55 eV inside the conduction band. The energy of so spread an electron depends on the cell. At its one k-point, the perfect crystal's lowest empty level lies 0.91 eV above the conduction-band bottom, and the electron gains up to 0.16 eV by exchange with itself."]}, "run_times": {"this_property": ["Our DFT code, r²SCAN single point (6 atoms, 98 k-points): 15 s on 4 vCPUs (Intel Xeon).", "Our DFT code, HSE06 single point with band energies, 2 runs (6 atoms, 169 k-points): 24 s (bands at 1 k-point) and 40 s (bands at 3 k-points) on 16 vCPUs (AMD EPYC).", "Our DFT code, r²SCAN single point with band energies (6 atoms, 432 k-points, bands at 4 k-points): 6 s on 4 vCPUs (AMD EPYC).", "Our DFT code, r²SCAN DFPT Γ-point phonons, permittivity and Born charges with their ground state (6 atoms, 512 k-points, 1,352-point k-mesh for the density and further k-points of its own for the field's response): 15 min on 4 vCPUs (Intel Xeon Platinum 8488C).", "pydefect, finite-size charge corrections, 13 runs: 2 to 3 s each on 4 vCPUs, summing to 28 s.", "Its runs, timed or not, include those on the perfect crystal, and the semilocal search for the defect's structures."]}}